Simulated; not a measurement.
{"material": "amorphous Ta₂O₅ on monolayer WS₂", "family": "amorphous insulators on monolayer channels", "design": {"channel": "WS2", "host": "Ta", "guest": null, "share": 0.4, "nitrogen": 0}, "what": "one periodic stack of amorphous Ta₂O₅ and monolayer WS₂, with two interfaces", "formula": "Ta30W12H8O79S24", "method": "A stack is periodic, with one perfect trigonal prismatic sheet of 12 formula units between the two faces of a film of the insulator. The film was melted and quenched alone by the learned potential PET-MAD, with every mass set to 25 u, and four hydrogens on each face, which extra anions balance (two H₂O in an oxide). Restraints kept it within 21 Å, the anions apart, and each hydrogen on an anion near its face. That potential, with D3's dispersion, laid the sheet on the film and set the stack's height. Then r²SCAN+rVV10 relaxed its atoms for up to about eight steps at Γ, and r²SCAN at one other k-point lined up the sheet and the film's middle by the potentials at their atoms. The insulator's edges are medians over 6 cells of the glass alone, which PET-MAD quenched and r²SCAN relaxed. They are from PBE0 with 1/ε∞ of exact exchange, in one snapshot of PET-MAD's zero-point and 300 K vibrations. The sheet is cut from the 2H crystal, as r²SCAN+rVV10 relaxes that. Its edges are the free sheet's in HSE06, each moved as spin–orbit coupling moves r²SCAN's. The code is our DFT code, but for the crystal, the spin–orbit shifts and the glass's ε∞, which are VASP's.", "check_against_measurements": {"summary": "This method failed its check, against 20 barriers for holes by photoemission on MoS₂ and WS₂ of one or more layers. A change of insulator was 1.31 eV off (root mean square), where 0.5 was allowed and predicting no change gives 1.28. The values were 1.0 eV off, and the worst, one each of TiO₂ and ZnO, 2.5 eV. Three changes of channel on silica were 0.95 eV off, against 0.57. Six conduction edges by internal photoemission were from 0.4 eV too low to 1.4 eV too high. These figures are from before hydrogen was tethered to the anions in the melt. The channel's gap, which the barrier for electrons subtracts, is unchecked, as are the density, the permittivity and the bonds.", "properties": {}}, "caveats": ["The barriers rest on the dipoles of the film's faces, which the potential and the assumed amount of hydrogen set, and the standard errors leave that out. The potential feels no long-range field, and nothing keeps a film unpolarised. So a stack's barriers are for the film's middle, between faces whose own can differ by 2 eV. An insulator that is grown on a sheet may meet it quite differently, and its screening of the sheet's gap isn't included.", "A stack has a gap if r²SCAN gives it over 0.3 eV at its one k-point. The others are averaged in, and the mean is unsound if they are the majority.", "By our own rule, a cell is partly crystallised if its cations' strongest Bragg peak is over half a perfect crystal's. Glassy ones have 0.15 to 0.4 of it, and some lie between.", "The hybrid's gaps of these glasses can miss those of real films by about 2 eV either way. Silica's is 9.9 eV against a measured 8.9 (Afanas'ev and Stesmans, 2000).", "The quick quench leaves defects in some films, such as molecules of water, or silicon with under four anions."], "this_stack": {"electron_barrier_ev": 0.064, "hole_barrier_ev": 3.526, "r2scan_gap_at_one_k_point_ev": 1.637}, "mean_of_all_stacks": {"electron_barrier_ev": 0.721, "hole_barrier_ev": 2.868, "percent_with_a_gap": 100.0}, "partly_crystallised": false, "strongest_bragg_peak_of_the_cations": 0.391, "closest_pair_across_without_hydrogen": {"atoms": "S–O", "angstrom": 2.93}, "hydrogens_on_no_anion": 0, "oxygens_with_two_or_more_hydrogens": 1, "quench_ps": 14.1, "structure_from_learned_potential": {"lattice_angstrom": [[10.97, 0.0, 0.0], [-5.485, 9.5, 0.0], [0.0, 0.0, 25.494]], "sites_fractional": [["W", 0.1435, 0.6584, 0.0606], ["S", 0.808, 0.3244, 0.0008], ["S", 0.8098, 0.3252, 0.1226], ["W", 0.3099, 0.9918, 0.061], ["S", 0.9756, 0.6574, 0.9999], ["S", 0.9774, 0.6587, 0.122], ["W", 0.1424, 0.158, 0.061], ["S", 0.8104, 0.825, 0.0001], ["S", 0.8102, 0.8252, 0.1226], ["W", 0.3106, 0.4927, 0.0609], ["S", 0.9758, 0.1583, 0.9998], ["S", 0.9761, 0.1587, 0.1222], ["W", 0.4768, 0.8253, 0.0606], ["S", 0.1438, 0.4913, 0.0001], ["S", 0.1433, 0.4922, 0.122], ["W", 0.4758, 0.3246, 0.0617], ["S", 0.143, 0.9914, 0.9998], ["S", 0.1435, 0.9924, 0.1222], ["W", 0.6431, 0.6588, 0.0612], ["S", 0.31, 0.325, 0.9999], ["S", 0.3083, 0.3255, 0.1218], ["W", 0.8095, 0.9916, 0.0612], ["S", 0.4771, 0.6583, 0.9993], ["S", 0.4773, 0.66, 0.1217], ["W", 0.6424, 0.1577, 0.0616], ["S", 0.3095, 0.8252, 0.9994], ["S", 0.3099, 0.8251, 0.1219], ["W", 0.8093, 0.4914, 0.0614], ["S", 0.477, 0.1592, 0.0001], ["S", 0.4759, 0.1579, 0.1226], ["W", 0.9768, 0.825, 0.0612], ["S", 0.6418, 0.4911, 0.0008], ["S", 0.6428, 0.4922, 0.1227], ["W", 0.976, 0.3249, 0.0611], ["S", 0.6438, 0.9928, 0.9998], ["S", 0.6429, 0.9914, 0.1225], ["O", 0.0335, 0.8101, 0.3343], ["O", 0.6703, 0.4116, 0.8102], ["Ta", 0.9919, 0.6589, 0.2896], ["O", 0.8813, 0.6915, 0.2416], ["Ta", 0.3194, 0.3551, 0.2584], ["O", 0.4375, 0.7238, 0.4502], ["O", 0.4017, 0.6371, 0.7519], ["Ta", 0.8303, 0.8812, 0.676], ["Ta", 0.5501, 0.8252, 0.5194], ["Ta", 0.7127, 0.0777, 0.3228], ["O", 0.4708, 0.9891, 0.6216], ["O", 0.1087, 0.4311, 0.4082], ["O", 0.3467, 0.5168, 0.2234], ["O", 0.361, 0.803, 0.5367], ["O", 0.573, 0.6601, 0.5296], ["Ta", 0.2862, 0.5173, 0.4358], ["O", 0.4573, 0.4689, 0.8728], ["O", 0.1545, 0.6981, 0.4568], ["O", 0.0026, 0.4913, 0.5252], ["O", 0.1005, 0.4356, 0.7085], ["Ta", 0.3029, 0.8732, 0.4766], ["O", 0.697, 0.8768, 0.4588], ["O", 0.4131, 0.2699, 0.2244], ["O", 0.8511, 0.4783, 0.3139], ["O", 0.2095, 0.2637, 0.6892], ["O", 0.5005, 0.4097, 0.583], ["Ta", 0.0926, 0.4298, 0.8603], ["Ta", 0.3166, 0.771, 0.6179], ["O", 0.6919, 0.1561, 0.3912], ["Ta", 0.5406, 0.6111, 0.6033], ["O", 0.9465, 0.7529, 0.4376], ["O", 0.9819, 0.7341, 0.5407], ["O", 0.6177, 0.1178, 0.2789], ["O", 0.0828, 0.2498, 0.8676], ["O", 0.9186, 0.2578, 0.3328], ["Ta", 0.0865, 0.9049, 0.5799], ["O", 0.4252, 0.5918, 0.3726], ["O", 0.2387, 0.3648, 0.7857], ["Ta", 0.9618, 0.4401, 0.366], ["O", 0.7676, 0.5178, 0.8969], ["O", 0.3352, 0.765, 0.6894], ["O", 0.9758, 0.3177, 0.6181], ["Ta", 0.9367, 0.2487, 0.6876], ["O", 0.982, 0.8755, 0.6431], ["Ta", 0.7647, 0.851, 0.8208], ["O", 0.7589, 0.4987, 0.5157], ["O", 0.8809, 0.4719, 0.4246], ["Ta", 0.4901, 0.4349, 0.3827], ["O", 0.6702, 0.2712, 0.6014], ["O", 0.7069, 0.2079, 0.8718], ["O", 0.9733, 0.0216, 0.4399], ["Ta", 0.955, 0.6084, 0.4848], ["O", 0.7161, 0.9769, 0.5462], ["O", 0.9693, 0.1757, 0.7556], ["O", 0.7856, 0.8296, 0.364], ["O", 0.7626, 0.0069, 0.8761], ["Ta", 0.6436, 0.5459, 0.851], ["O", 0.6163, 0.8809, 0.797], ["O", 0.523, 0.9837, 0.4766], ["O", 0.4694, 0.4169, 0.3097], ["O", 0.8575, 0.8788, 0.7452], ["O", 0.4559, 0.2306, 0.669], ["O", 0.9622, 0.4247, 0.8083], ["O", 0.6355, 0.8537, 0.6881], ["O", 0.1784, 0.8179, 0.6141], ["Ta", 0.6183, 0.3502, 0.5497], ["O", 0.2202, 0.3295, 0.5829], ["O", 0.7246, 0.7405, 0.8814], ["Ta", 0.0315, 0.1701, 0.3007], ["Ta", 0.3118, 0.2717, 0.6301], ["O", 0.2242, 0.954, 0.5145], ["Ta", 0.5393, 0.137, 0.4297], ["O", 0.5126, 0.019, 0.7263], ["O", 0.5875, 0.8892, 0.3508], ["Ta", 0.0863, 0.1576, 0.8042], ["O", 0.2083, 0.5755, 0.6035], ["O", 0.2352, 0.0944, 0.6011], ["O", 0.9691, 0.4398, 0.9072], ["O", 0.0699, 0.0626, 0.3441], ["Ta", 0.5611, 0.1403, 0.6656], ["O", 0.1266, 0.6739, 0.2377], ["O", 0.3389, 0.3757, 0.4314], ["Ta", 0.8866, 0.039, 0.5021], ["Ta", 0.2762, 0.46, 0.723], ["O", 0.9789, 0.2298, 0.5135], ["Ta", 0.5053, 0.8399, 0.7348], ["O", 0.3556, 0.9967, 0.4131], ["O", 0.1045, 0.6054, 0.3379], ["O", 0.4114, 0.4996, 0.6596], ["O", 0.7112, 0.6984, 0.6346], ["O", 0.2225, 0.1082, 0.7855], ["O", 0.5349, 0.2931, 0.396], ["O", 0.973, 0.9791, 0.5473], ["O", 0.1347, 0.1926, 0.2383], ["O", 0.2669, 0.5714, 0.8682], ["O", 0.5335, 0.2224, 0.4961], ["Ta", 0.099, 0.4078, 0.56], ["O", 0.6388, 0.5981, 0.4084], ["Ta", 0.8026, 0.3881, 0.8545], ["O", 0.2525, 0.5003, 0.5062], ["O", 0.6831, 0.662, 0.7907], ["O", 0.2025, 0.3494, 0.3161], ["Ta", 0.5986, 0.7612, 0.3971], ["Ta", 0.9621, 0.8853, 0.3883], ["O", 0.4968, 0.7577, 0.5995], ["O", 0.7609, 0.2288, 0.6932], ["O", 0.8394, 0.041, 0.2809], ["O", 0.8934, 0.0688, 0.6594], ["O", 0.9624, 0.9793, 0.8339], ["H", 0.1148, 0.6967, 0.2022], ["H", 0.4855, 0.2521, 0.2374], ["H", 0.835, 0.7222, 0.2176], ["H", 0.3024, 0.5708, 0.233], ["H", 0.3905, 0.5045, 0.8694], ["H", 0.8451, 0.0534, 0.898], ["H", 0.7278, 0.0767, 0.8716], ["H", 0.312, 0.1645, 0.7686]]}, "structure_after_r2scan": {"lattice_angstrom": [[10.97, 0.0, 0.0], [-5.485, 9.5, 0.0], [0.0, 0.0, 25.494]], "sites_fractional": [["W", 0.142, 0.6838, 0.0577], ["S", 0.8069, 0.3497, 0.9973], ["S", 0.8082, 0.3503, 0.1201], ["W", 0.3081, 0.0171, 0.0577], ["S", 0.9744, 0.683, 0.9963], ["S", 0.976, 0.6839, 0.1193], ["W", 0.1408, 0.1833, 0.0577], ["S", 0.8086, 0.8508, 0.9969], ["S", 0.8088, 0.85, 0.1199], ["W", 0.309, 0.5178, 0.0579], ["S", 0.9736, 0.1834, 0.9964], ["S", 0.9749, 0.1839, 0.1197], ["W", 0.4753, 0.8503, 0.0578], ["S", 0.1425, 0.5171, 0.9968], ["S", 0.142, 0.5172, 0.1194], ["W", 0.4745, 0.35, 0.0583], ["S", 0.1412, 0.0169, 0.9961], ["S", 0.142, 0.0175, 0.1194], ["W", 0.6416, 0.6839, 0.0582], ["S", 0.3083, 0.3505, 0.9963], ["S", 0.3068, 0.3504, 0.1189], ["W", 0.808, 0.0169, 0.0584], ["S", 0.4758, 0.6839, 0.996], ["S", 0.4754, 0.6844, 0.1195], ["W", 0.6413, 0.1832, 0.0584], ["S", 0.3086, 0.8504, 0.9961], ["S", 0.3085, 0.8505, 0.1193], ["W", 0.8079, 0.5168, 0.0582], ["S", 0.4755, 0.1842, 0.9964], ["S", 0.4744, 0.1826, 0.1194], ["W", 0.9755, 0.8506, 0.058], ["S", 0.6409, 0.5169, 0.997], ["S", 0.6411, 0.5169, 0.1199], ["W", 0.9746, 0.3504, 0.0581], ["S", 0.642, 0.0174, 0.9966], ["S", 0.6411, 0.0163, 0.1199], ["O", 0.0206, 0.7905, 0.3348], ["O", 0.6868, 0.4062, 0.8051], ["Ta", 0.9829, 0.6387, 0.2909], ["O", 0.8736, 0.6676, 0.242], ["Ta", 0.3104, 0.3626, 0.2569], ["O", 0.4347, 0.7148, 0.4534], ["O", 0.4094, 0.6292, 0.7545], ["Ta", 0.828, 0.8785, 0.6748], ["Ta", 0.5493, 0.8197, 0.5212], ["Ta", 0.7118, 0.0678, 0.3249], ["O", 0.4695, 0.9792, 0.6252], ["O", 0.0983, 0.4191, 0.4141], ["O", 0.3224, 0.522, 0.2261], ["O", 0.3631, 0.8018, 0.539], ["O", 0.571, 0.6529, 0.5302], ["Ta", 0.2794, 0.5068, 0.4386], ["O", 0.467, 0.446, 0.8669], ["O", 0.1545, 0.6915, 0.4599], ["O", 0.0052, 0.4862, 0.5265], ["O", 0.1028, 0.4323, 0.7056], ["Ta", 0.3029, 0.8687, 0.478], ["O", 0.6943, 0.8678, 0.4606], ["O", 0.4174, 0.2996, 0.2194], ["O", 0.8429, 0.4597, 0.317], ["O", 0.2279, 0.2635, 0.6971], ["O", 0.4973, 0.399, 0.5851], ["Ta", 0.108, 0.4179, 0.8543], ["Ta", 0.3181, 0.7646, 0.6203], ["O", 0.6929, 0.1552, 0.3926], ["Ta", 0.5399, 0.6039, 0.6036], ["O", 0.9469, 0.746, 0.4396], ["O", 0.9845, 0.731, 0.5427], ["O", 0.6166, 0.1072, 0.2814], ["O", 0.0842, 0.2293, 0.8674], ["O", 0.9177, 0.2446, 0.3369], ["Ta", 0.0897, 0.9008, 0.5819], ["O", 0.4168, 0.5852, 0.3753], ["O", 0.2187, 0.368, 0.789], ["Ta", 0.9516, 0.4241, 0.3702], ["O", 0.7778, 0.4998, 0.8936], ["O", 0.3362, 0.7513, 0.6914], ["O", 0.9695, 0.3133, 0.6196], ["Ta", 0.9347, 0.2438, 0.6902], ["O", 0.9816, 0.8714, 0.6433], ["Ta", 0.774, 0.84, 0.8221], ["O", 0.7628, 0.4941, 0.5222], ["O", 0.8733, 0.4629, 0.4286], ["Ta", 0.4792, 0.4253, 0.3818], ["O", 0.6654, 0.2564, 0.6033], ["O", 0.7153, 0.1886, 0.8597], ["O", 0.9676, 0.013, 0.4401], ["Ta", 0.9535, 0.6017, 0.4874], ["O", 0.7169, 0.9713, 0.5474], ["O", 0.9728, 0.1683, 0.7551], ["O", 0.7826, 0.8198, 0.3664], ["O", 0.7823, 0.0035, 0.8736], ["Ta", 0.6583, 0.5332, 0.8487], ["O", 0.6232, 0.8688, 0.7978], ["O", 0.5222, 0.9779, 0.4768], ["O", 0.4611, 0.4172, 0.3093], ["O", 0.86, 0.8784, 0.7429], ["O", 0.46, 0.2259, 0.6726], ["O", 0.9761, 0.4216, 0.8028], ["O", 0.6343, 0.8516, 0.6888], ["O", 0.179, 0.8112, 0.6166], ["Ta", 0.6184, 0.341, 0.5525], ["O", 0.2108, 0.3157, 0.5895], ["O", 0.7304, 0.7259, 0.8812], ["Ta", 0.0315, 0.1599, 0.3033], ["Ta", 0.3162, 0.2679, 0.6337], ["O", 0.2283, 0.9523, 0.5167], ["Ta", 0.5365, 0.1329, 0.4299], ["O", 0.5077, 0.0085, 0.7298], ["O", 0.5846, 0.881, 0.3541], ["Ta", 0.0909, 0.1455, 0.8043], ["O", 0.2099, 0.569, 0.6039], ["O", 0.239, 0.0893, 0.6052], ["O", 0.973, 0.4104, 0.9008], ["O", 0.0734, 0.0507, 0.3451], ["Ta", 0.5597, 0.1304, 0.6694], ["O", 0.1202, 0.6483, 0.2411], ["O", 0.3281, 0.3634, 0.4309], ["Ta", 0.8878, 0.034, 0.5033], ["Ta", 0.2757, 0.4569, 0.7241], ["O", 0.978, 0.2242, 0.515], ["Ta", 0.5074, 0.832, 0.7384], ["O", 0.3519, 0.9895, 0.4147], ["O", 0.0948, 0.5876, 0.3419], ["O", 0.4103, 0.496, 0.6598], ["O", 0.7108, 0.693, 0.6345], ["O", 0.2483, 0.1258, 0.7913], ["O", 0.5212, 0.28, 0.3945], ["O", 0.9775, 0.9759, 0.5478], ["O", 0.1317, 0.1922, 0.2398], ["O", 0.2723, 0.5644, 0.8701], ["O", 0.5398, 0.2213, 0.496], ["Ta", 0.0963, 0.3997, 0.5629], ["O", 0.6306, 0.5865, 0.4088], ["Ta", 0.816, 0.373, 0.8495], ["O", 0.2543, 0.4851, 0.5095], ["O", 0.7032, 0.6566, 0.7894], ["O", 0.1975, 0.3416, 0.3191], ["Ta", 0.5945, 0.7514, 0.3997], ["Ta", 0.9601, 0.8756, 0.389], ["O", 0.4982, 0.7523, 0.6006], ["O", 0.7581, 0.2217, 0.697], ["O", 0.8386, 0.0317, 0.2837], ["O", 0.8945, 0.0681, 0.6589], ["O", 0.9748, 0.9615, 0.8302], ["H", 0.1142, 0.6768, 0.2057], ["H", 0.4777, 0.2644, 0.2309], ["H", 0.8267, 0.6872, 0.2143], ["H", 0.2688, 0.5695, 0.2324], ["H", 0.4081, 0.49, 0.8693], ["H", 0.8655, 0.056, 0.895], ["H", 0.7429, 0.0709, 0.8669], ["H", 0.3425, 0.1826, 0.7783]]}, "definitions": "The barrier for holes is the channel's valence edge less the insulator's, and that for electrons is the insulator's conduction edge less the channel's. By our own rule, the glass's valence edge passes over one filled level for every 20 anions, which in oxides usually puts it 0.2 to 0.7 eV under the highest, and with nitrogen can put it further. Its conduction edge passes over up to as many empty levels that are spread over fewer than ten atoms.", "run_times": ["r²SCAN and HSE06 on the channel in our DFT code, 2 runs (3 to 12 atoms): 22 to 28 s each on 16 vCPUs (AMD EPYC, Intel Xeon).", "melt, quench and vibrations of the glass with PET-MAD, 6 runs (98 atoms): 900 to 1,981 s each on 4 vCPUs (AMD EPYC, Intel Xeon).", "r²SCAN relaxation of the glass in our DFT code, 6 runs (98 atoms): 135 to 507 s each on 16 vCPUs (AMD EPYC, Intel Xeon).", "levels of the glass in our DFT code, once with HSE06 and twice with dielectric-dependent PBE0, 6 runs (98 atoms): 205 to 414 s each on 16 vCPUs (AMD EPYC).", "melt and quench of the film with PET-MAD, 16 runs (117 atoms): 723 to 2,313 s each on 4 vCPUs (AMD EPYC, Intel Xeon).", "relaxation of the sheet on the film with PET-MAD and D3, 16 runs (153 atoms): 281 to 653 s each on 4 vCPUs (AMD EPYC, Intel Xeon).", "r²SCAN+rVV10 relaxation of the stack in our DFT code, 16 runs (153 atoms): 56 to 257 s each on 16 vCPUs (AMD EPYC, Intel Xeon)."]}